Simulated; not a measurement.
{"formula": "K3Bi3ZrS8", "space_group": "R-3m", "property": "orbital make-up of the electronic states", "method": {"name": "r²SCAN+rVV10, with Löwdin's projections of the states", "program": "our DFT code", "known_error": "In our tests on 61 crystals, our DFT code and VASP agreed within 0.05 eV on a centre and 1 point on a share nine times in ten, but another choice of orbitals often changes a share by 10 to 60% of itself, and typically moves a centre by 0.1 eV, or by 0.3 for an early metal's d and 0.7 for a metal's p."}, "notes": ["Our DFT code projects the states on free atoms' orbitals, made orthogonal by Löwdin's method, and our own script averages over energy, so counts and shares are approximate.", "A shell's centre is the mean energy of the middle 80% of its filled states, over all its element's atoms, and its marks are the means around their 10% and 90% points. Its count includes its share of the bonds, so a formally empty shell has one too.", "Energies are from the valence-band top, and states are counted down to −17 eV. A shell may have gaps between its marks, so its centre is a mean and needn't be a level. Weight in a distant band can pull a mark far out, and the centre too.", "The shares of the highest filled and the lowest empty state are means over any states that are degenerate with them. Those within 0.3 eV can differ, since a flatter band nearby can outweigh that state.", "The rest of the states lies in shells that aren't named, such as most elements' outer s, or in no orbital, as between the atoms. Most metals' empty p shells aren't projected on, so their neighbours' counts and shares take in part of that weight.", "These states are calculated without spin–orbit coupling, which would split Bi 6p.", "The remaining notes are on the crystal's structure and ground state.", "Without spin–orbit coupling, the gap in r²SCAN+rVV10 of a compound of Pb, Bi or Po can be far wider than the real one, as it is in PbTe and Bi₂Te₃.", "With spin–orbit coupling a gap in r²SCAN+rVV10 is usually too narrow, so it needn't be nearer the real one than the gap without."], "structure": {"cell": {"a": 8.024, "c": 22.3}, "sites": [["K", "9d", 0.5, 0, 0.5], ["Bi", "9e", 0.5, 0, 0], ["Zr", "3a", 0, 0, 0], ["S", "6c", 0, 0, 0.2616], ["S", "18h", 0.1547, 0.8453, 0.0659]], "relaxed_in": "r²SCAN+rVV10", "starting_structure": "a calculated one from the Alexandria database"}, "values": {"filled_shells": {"K 3p": {"electrons_per_atom": 6.0, "centre_eV": -13.12, "lower_mark_eV": -13.3, "upper_mark_eV": -12.7}, "Bi 6s": {"electrons_per_atom": 2.0, "centre_eV": -9.6, "lower_mark_eV": -13.2, "upper_mark_eV": -2.3}, "Bi 6p": {"electrons_per_atom": 2.1, "centre_eV": null, "lower_mark_eV": null, "upper_mark_eV": -2.2}, "Zr 4d": {"electrons_per_atom": 2.5, "centre_eV": null, "lower_mark_eV": null, "upper_mark_eV": -0.9}, "S 3p": {"electrons_per_atom": 4.8, "centre_eV": -1.9, "lower_mark_eV": -3.8, "upper_mark_eV": -0.6}}, "shares_within_0.3_eV_of_the_valence_band_top_percent": {"S 3p": 82, "Bi 6s": 13, "Zr 4d": 3, "Bi 6p": 1, "the rest": 2}, "shares_within_0.3_eV_of_the_conduction_band_bottom_percent": {"Zr 4d": 56, "Bi 6p": 29, "S 3p": 5, "the rest": 9}, "shares_of_the_highest_filled_state_percent": {"S 3p": 85, "Bi 6s": 13, "the rest": 2}, "shares_of_the_lowest_empty_state_percent": {"Bi 6p": 64, "S 3p": 12, "the rest": 24}}, "ground_state": {"method": "r²SCAN+rVV10", "program": "our DFT code", "energy_above_hull_meV_per_atom": 2, "magnetic_order": "none"}, "notes_on_the_results": {"notes": ["Part of Bi 6p lies far down, among the s bands, which pull its lower mark down to −12.0 eV, and can pull its centre too, which comes out at −4.22 eV, so neither is given as a value.", "Part of Zr 4d lies far down, among the s bands, which pull its lower mark down to −9.8 eV, and can pull its centre too, which comes out at −2.93 eV, so neither is given as a value.", "The highest energy at which K 3p holds most of the states is −12.83 eV, with no empty range between that and the next filled states."]}, "run_times": {"this_property": ["Our DFT code, r²SCAN+rVV10 single point with density of states (15 atoms, 4×4×4 k-mesh, 9×9×9 k-mesh for the density of states): 49 s on 16 vCPUs (Intel Xeon)."]}}